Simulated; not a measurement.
{"formula": "C5H4N2O7U", "space_group": "P2_1/c", "property": "one free layer's structure and bands, and the energy to peel it off the crystal", "method": {"name": "r²SCAN+rVV10, with HSE06 for the gap that is marked so", "program": "dft", "known_error": "In our tests its exfoliation energies lay within the wide scatter of measurements for three crystals and 35% under the one measurement for a fourth, the gaps of 11 monolayers were on average a fifth narrower than tunnelling spectra give on a substrate (which itself narrows them), and the ionisation energies of three dichalcogenides were within 0.15 eV of the usual values on a substrate, so that with the narrow gaps their affinities came out 0.4 to 0.6 eV too large, while wide-gap BN's ionisation energy was 1.5 eV too small. Those tests were all without HSE06."}, "notes": ["Energies are for each Å² that the layer has in the crystal.", "The layers touch through hydrogen atoms and may be held by hydrogen bonds, which hold none of the crystals in our tests.", "X lies along the layer's a, and Y along its b.", "Here k is in the reciprocal vectors of the layer's cell.", "The layer's other figures leave out spin–orbit coupling.", "The shortest contact between the crystal's layers is O–H.", "The layer was relaxed with about 14 Å of vacuum between its images, keeping its symmetry, and wasn't tested for distortions or unstable vibrations. Its cell is converged to about 0.3% by its stress, with any steps made between relaxations in fixed cells.", "The space group and the ground state are the bulk crystal's, as are the sizes of the errors in the later notes, though their warnings about the method hold for the layer too.", "The remaining notes are on the crystal's structure and ground state.", "Where empty 5f levels set the gap, that in r²SCAN+rVV10 can be far narrower than a hybrid functional's, and we haven't tested it against measurement.", "With spin–orbit coupling a gap in r²SCAN+rVV10 is usually too narrow, so it needn't be nearer the real one than the gap without."], "caution": "Some of these results are doubtful; see the notes after them.", "structure": {"free_layer": {"layer_group_in_its_standard_setting": "p2_1/b11", "cell": {"a": 11.078, "b": 18.332, "gamma": 90.0}, "columns": ["element", "x", "y", "height_Å"], "atoms": [["U", 0.6897, 0.1541, -0.131], ["U", 0.8103, 0.6541, -0.131], ["U", 0.1897, 0.3459, 0.131], ["U", 0.3103, 0.8459, 0.131], ["C", 0.0328, 0.7772, -0.628], ["C", 0.4672, 0.2772, -0.628], ["C", 0.2356, 0.517, -0.293], ["C", 0.2644, 0.017, -0.293], ["C", 0.5673, 0.3259, -0.288], ["C", 0.9327, 0.8259, -0.288], ["C", 0.577, 0.4018, -0.259], ["C", 0.923, 0.9018, -0.259], ["C", 0.1954, 0.0855, -0.118], ["C", 0.3046, 0.5855, -0.118], ["C", 0.6954, 0.4145, 0.118], ["C", 0.8046, 0.9145, 0.118], ["C", 0.077, 0.0982, 0.259], ["C", 0.423, 0.5982, 0.259], ["C", 0.0673, 0.1741, 0.288], ["C", 0.4327, 0.6741, 0.288], ["C", 0.7356, 0.983, 0.293], ["C", 0.7644, 0.483, 0.293], ["C", 0.5328, 0.7228, 0.628], ["C", 0.9672, 0.2228, 0.628], ["O", 0.7442, 0.6737, -1.699], ["O", 0.7558, 0.1738, -1.699], ["O", 0.5724, 0.0718, -1.546], ["O", 0.9276, 0.5718, -1.546], ["O", 0.1229, 0.3607, -1.444], ["O", 0.3771, 0.8607, -1.444], ["O", 0.1351, 0.8042, -0.878], ["O", 0.3649, 0.3042, -0.878], ["O", 0.0106, 0.7096, -0.669], ["O", 0.4894, 0.2096, -0.669], ["O", 0.1292, 0.5199, -0.663], ["O", 0.3708, 0.0199, -0.663], ["O", 0.207, 0.9586, -0.01], ["O", 0.293, 0.4586, -0.01], ["O", 0.707, 0.5414, 0.01], ["O", 0.793, 0.0414, 0.01], ["O", 0.6292, 0.9801, 0.663], ["O", 0.8708, 0.4801, 0.663], ["O", 0.5106, 0.7904, 0.669], ["O", 0.9894, 0.2904, 0.669], ["O", 0.6351, 0.6958, 0.878], ["O", 0.8649, 0.1958, 0.878], ["O", 0.6229, 0.1393, 1.444], ["O", 0.8771, 0.6393, 1.444], ["O", 0.0724, 0.4282, 1.546], ["O", 0.4276, 0.9282, 1.546], ["O", 0.2442, 0.8263, 1.699], ["O", 0.2558, 0.3262, 1.699], ["N", 0.2482, 0.1516, -0.297], ["N", 0.2518, 0.6516, -0.297], ["N", 0.1723, 0.2057, -0.053], ["N", 0.3277, 0.7057, -0.053], ["N", 0.6723, 0.2943, 0.053], ["N", 0.8277, 0.7943, 0.053], ["N", 0.7482, 0.3484, 0.297], ["N", 0.7518, 0.8484, 0.297], ["H", 0.5636, 0.0846, -2.472], ["H", 0.9364, 0.5846, -2.472], ["H", 0.0053, 0.5512, -1.232], ["H", 0.4947, 0.0512, -1.232], ["H", 0.1636, 0.663, -0.537], ["H", 0.3364, 0.163, -0.537], ["H", 0.5075, 0.441, -0.478], ["H", 0.9925, 0.941, -0.478], ["H", 0.0075, 0.059, 0.478], ["H", 0.4925, 0.559, 0.478], ["H", 0.6636, 0.837, 0.537], ["H", 0.8364, 0.337, 0.537], ["H", 0.5053, 0.9488, 1.232], ["H", 0.9947, 0.4488, 1.232], ["H", 0.0636, 0.4154, 2.472], ["H", 0.4364, 0.9154, 2.472]], "relaxed_in": "r²SCAN+rVV10"}, "bulk_crystal": {"cell": {"a": 6.858, "b": 11.268, "c": 10.352, "beta": 91.11}, "sites": [["U", "4e", 0.2489, 0.1467, 0.1743], ["C", "4e", 0.0348, 0.0679, 0.699], ["C", "4e", 0.1257, 0.5372, 0.1433], ["C", "4e", 0.2577, 0.552, 0.0441], ["C", "4e", 0.2835, 0.6737, 0.0375], ["C", "4e", 0.4192, 0.7423, 0.9593], ["O", "4e", 0.0912, 0.1695, 0.6673], ["O", "4e", 0.1028, 0.5488, 0.7238], ["O", "4e", 0.1444, 0.1218, 0.0195], ["O", "4e", 0.3385, 0.1703, 0.3341], ["O", "4e", 0.4489, 0.6493, 0.4803], ["O", "4e", 0.4854, 0.5163, 0.6931], ["O", "4e", 0.4879, 0.1888, 0.6281], ["N", "4e", 0.0733, 0.6421, 0.1934], ["N", "4e", 0.1708, 0.7235, 0.1287], ["H", "4e", 0.1526, 0.6877, 0.6509], ["H", "4e", 0.3248, 0.0161, 0.487], ["H", "4e", 0.4844, 0.5682, 0.6167], ["H", "4e", 0.5192, 0.0702, 0.7326]], "relaxed_in": "r²SCAN+rVV10", "starting_structure": "a measured one from the Crystallography Open Database"}}, "values": {"exfoliation_energy_meV_per_Å2": null, "exfoliation_energy_without_relaxing_the_layer_meV_per_Å2": 23.6, "layer_band_gap_eV": null, "layer_spacing_in_the_crystal_Å": 4.09, "shortest_contact_between_layers_Å": 1.73}, "ground_state": {"method": "r²SCAN+rVV10", "program": "dft", "energy_above_hull_meV_per_atom": 148, "magnetic_order": "none"}, "notes_on_the_results": {"notes": ["As the free layer relaxes it breaks or forms bonds (O–U goes from 2.64 to 3.36 Å), so it's no longer the crystal's layer. So the relaxed layer's figures are unreliable, and none is given as a value. Its structure is given as its runs left it.", "The layer changes its shape when it's freed, with atoms moving by up to 1.6 Å.", "In the search for a better stacking of the layers, at least one stacking formed or broke a bond as its atoms relaxed, and is counted as it was before that.", "The layer's gap comes out indirect, with its valence top at a point 0.7 of the way from Γ to X and its conduction bottom at Γ, but by under 0.1 eV, too little for the method to settle.", "In HSE06, by the DFT code, at the same positions and without spin–orbit coupling, the layer's gap is 4.50 eV, direct or nearly so. Spin–orbit coupling, which is left out, may narrow this gap, as it does those of UO₃'s forms by 0.4 to 1.0 eV (Wei et al., 2025). Without it, HSE06's gaps for four of those are 0.3 to 1.3 eV wider than the measured ones. A uranyl group also absorbs light from about 2.5 eV (Skrodzki et al., 2018, Sci. Rep. 8, 11629), by an excitation within the group, which a band gap leaves out. The crystal's gap in HSE06 is 4.22 eV.", "In the DFT code's r²SCAN+rVV10, the layer's gap is 2.52 eV with spin–orbit coupling and 2.78 eV without. The edges weren't searched for, so the gap with it may be narrower.", "The remaining notes are on the crystal's structure and ground state.", "The ground state's band edges weren't searched for again with spin–orbit coupling, so its gap with that may be too wide."]}, "run_times": {"this_property": ["r²SCAN+rVV10 single point, 19 runs (76 atoms): from 18 s to 52 s (both of those: 28 k-points) on 16 vCPUs, summing to 8.5 min.", "r²SCAN+rVV10 relaxation in a fixed cell, 13 runs (76 atoms): from 63 s (4 k-points, cell with vacuum, 9 steps) to 2.1 min (4 k-points, cell with vacuum, 14 steps) on 16 vCPUs, summing to 19 min.", "r²SCAN+rVV10 single point with band energies, 4 runs (76 atoms, 4 k-points, cell with vacuum): from 72 s (bands at 21 k-points) to 1.7 min (bands at 32 k-points) on 16 vCPUs (AMD EPYC), summing to 5.9 min.", "HSE06 single point with band energies, 2 runs (76 atoms): 6.0 min (12 k-points, bands at 1 k-point) and 29 min (2 k-points, bands at 2 k-points, cell with vacuum) on 32 vCPUs (AMD EPYC).", "r²SCAN+rVV10+SOC single point with band energies (76 atoms, 2 k-points, bands at 13 k-points, cell with vacuum): 2.4 min on 16 vCPUs (AMD EPYC).", "Together these used 29 vCPU-hours."]}}